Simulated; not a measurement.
{"formula": "Mg8PtAg2", "space_group": "C2/m", "property": "electric field gradients and quadrupole couplings", "method": {"name": "r²SCAN", "program": "dft", "known_error": "These runs use's own PAW data, which differ from the ground state's."}, "notes": ["The gradients are for atoms at rest. Vzz is the tensor's principal value of largest size. A coupling is the size of eQVzz/h, for the isotope's tabulated quadrupole moment Q (Stone, IAEA, INDC(NDS)-0833, 2021). A site's number counts its element's sites in the structure's order.", "Spin–orbit coupling is left out, which can move the gradients at and beside Pt. In our tests it moved some heavy elements' by next to nothing, and Bi's in Bi₂Se₃ by over half.", "We haven't compared a gradient at Pt with measurement, so the known error doesn't cover it."], "caution": "Some of these results are doubtful; see the notes after them.", "values": {"sites": {"Mg1": {"Vzz_1e21_V_per_m2": 2.34, "asymmetry": 0.57, "isotope": "25Mg", "quadrupole_coupling_size_MHz": 11.3, "highest_NQR_line_MHz": 3.21}, "Mg2": {"Vzz_1e21_V_per_m2": -1.07, "asymmetry": 0.03, "isotope": "25Mg", "quadrupole_coupling_size_MHz": 5.17, "highest_NQR_line_MHz": 1.55}, "Mg3": {"Vzz_1e21_V_per_m2": -0.45, "asymmetry": 0.53, "isotope": "25Mg", "quadrupole_coupling_size_MHz": 2.15, "highest_NQR_line_MHz": 0.614}, "Mg4": {"Vzz_1e21_V_per_m2": -1.05, "asymmetry": 0.82, "isotope": "25Mg", "quadrupole_coupling_size_MHz": 5.07, "highest_NQR_line_MHz": 1.38}, "Pt": {"Vzz_1e21_V_per_m2": -5.96, "asymmetry": 0.85, "Vzz_axis": "at 43° to its shortest bond (to Mg)"}, "Ag": {"Vzz_1e21_V_per_m2": 3.05, "asymmetry": 0.37}}}, "structure": {"cell": {"a": 15.223, "b": 4.64, "c": 6.606, "beta": 112.73}, "sites": [["Mg", "4i", 0.1075, 0, 0.4272], ["Mg", "4i", 0.1604, 0, 0.9253], ["Mg", "4i", 0.3174, 0, 0.756], ["Mg", "4i", 0.4807, 0, 0.221], ["Pt", "2a", 0, 0, 0], ["Ag", "4i", 0.3175, 0, 0.3273]], "relaxed_in": "r²SCAN", "starting_structure": "a calculated one from the Alexandria database"}, "ground_state": {"method": "r²SCAN", "program": "dft", "energy_above_hull_meV_per_atom": 39, "magnetic_order": "none"}, "notes_on_the_results": {"notes": ["At Pt, a coarser mesh of k-points changes the gradient by 9%.", "By Löwdin's projections in the DFT code, Pt's d orbitals hold 9.52 electrons, and dxy + dx²−y² − (dxz + dyz)/2 − dz² is 0.00, with z along the axis of Vzz. These counts move charge from anions to cations, so they compare only between sites with like neighbours, and to about 0.03 electron. A positive imbalance makes Vzz more positive, but uneven p orbitals, which aren't counted, often outweigh it.", "The gradient at Pt is what is left of large parts that cancel.", "At Mg1, Mg2, Mg3, Mg4 and Ag, a coarser mesh of k-points may change the gradient by up to a quarter, or by 0.04 × 10²¹ V/m² where it is small.", "Where the asymmetry is near 1, Vzz's sign and axis say little."]}, "run_times": {"this_property": ["r²SCAN single point with electric field gradients (11 atoms, 960 k-points): 2.1 min on 4 vCPUs (Intel Xeon).", "r²SCAN single point with electric field gradients on a coarser k-mesh as a check (11 atoms, 432 k-points): 28 s on 4 vCPUs (Intel Xeon).", "r²SCAN single point (11 atoms, 432 k-points): 15 s on 16 vCPUs (AMD EPYC).", "Together these used 14 vCPU-minutes."]}}